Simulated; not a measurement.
{"formula": "Ca3Mn2O7", "space_group": "Cmcm", "property": "orbital make-up of the electronic states", "method": {"name": "r²SCAN+U (U = 1.7 eV on Mn), with Löwdin's projections of the states", "program": "our DFT code", "known_error": "In our tests on eleven compounds of Cr to Ni, VASP's U, which acts on other orbitals than our DFT code's, gave the d states 1 to 9 points more of the valence edge, in one made the lowest empty state another band's, and moved the d states' centre up by up to 0.4 eV and the anion's p down by up to 0.6 in the five where those were compared, while another choice of orbitals often changes a share by 10 to 60% of itself."}, "notes": ["Our DFT code projects the states on free atoms' orbitals, made orthogonal by Löwdin's method, and our own script averages over energy, so counts and shares are approximate.", "A shell's centre is the mean energy of the middle 80% of its filled states, over all its element's atoms, and its marks are the means around their 10% and 90% points. Its count includes its share of the bonds, so a formally empty shell has one too.", "What a shell has below the lowest energy that is counted, as in the 2s bands of N, O and F, is left out, so its count can be short.", "Energies are from the valence-band top, and states are counted down to −12 eV. A shell may have gaps between its marks, so its centre is a mean and needn't be a level. Weight in a distant band can pull a mark far out, and the centre too.", "The U lowers the filled states of the shell that it acts on and raises the empty ones, so these figures depend on its size.", "The shares of the highest filled and the lowest empty state are means over any states that are degenerate with them. Those within 0.3 eV can differ, since a flatter band nearby can outweigh that state.", "The rest of the states lies in shells that aren't named, such as most elements' outer s, or in no orbital, as between the atoms. Most metals' empty p shells aren't projected on, so their neighbours' counts and shares take in part of that weight.", "The empty d shell of Ca is projected on for the shares, and not for the counts.", "The d shell of Ca is wide enough to take in part of the neighbours' states, so its weight in the filled states can be too high.", "The remaining notes are on the crystal's structure and ground state.", "In our tests on oxides, the gap in r²SCAN with a U missed measured ones by 0.5 eV on average, and was about as often too wide as too narrow.", "r²SCAN+U can choose the wrong magnetic order, or give one to a crystal that really has none."], "values": {"filled_shells": {"Mn 3d": {"electrons_per_atom": 4.8, "centre_eV": -3.88, "lower_mark_eV": -5.4, "upper_mark_eV": -0.9}, "O 2p": {"electrons_per_atom": 5.1, "centre_eV": -2.11, "lower_mark_eV": -4.9, "upper_mark_eV": -0.3}}, "shares_within_0.3_eV_of_the_valence_band_top_percent": {"O 2p": 88, "Mn 3d": 7, "Ca 3d": 3, "the rest": 2}, "shares_within_0.3_eV_of_the_conduction_band_bottom_percent": {"Mn 3d": 74, "O 2p": 16, "Ca 3d": 1, "the rest": 9}, "shares_of_the_highest_filled_state_percent": {"O 2p": 94, "Ca 3d": 3, "Mn 3d": 2, "the rest": 1}, "shares_of_the_lowest_empty_state_percent": {"Mn 3d": 79, "O 2p": 11, "Ca 3d": 1, "the rest": 9}}, "structure": {"cell": {"a": 19.068, "b": 5.318, "c": 5.237}, "sites": [["Ca", "4c", 0, 0.2447, 0.25], ["Ca", "8g", 0.1854, 0.2387, 0.25], ["Mn", "8g", 0.0986, 0.7482, 0.25], ["O", "4c", 0, 0.683, 0.25], ["O", "8e", 0.0849, 0, 0], ["O", "8e", 0.3886, 0, 0], ["O", "8g", 0.1964, 0.7999, 0.25]], "relaxed_in": "r²SCAN+U (U = 1.7 eV on Mn)", "starting_structure": "a calculated one from the Materials Project"}, "ground_state": {"method": "r²SCAN+U", "program": "our DFT code", "energy_above_hull_meV_per_atom": 10, "magnetic_order": "antiferromagnetic"}, "run_times": {"this_property": ["Our DFT code, r²SCAN+U single point with density of states, 2 runs (48 atoms, 75 k-points, 363-point k-mesh for the density of states, spin-polarised): 3.0 to 3.2 min each on 16 vCPUs (AMD EPYC).", "Of these, the runs added for the analysis of the shells (methods run: r²SCAN+U) used 47 vCPU-minutes.", "Of these, the runs added for the analysis of the band edges (methods run: r²SCAN+U) used 51 vCPU-minutes.", "A calculation may also rest on runs that weren't added for it."]}}